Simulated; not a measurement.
{"formula": "Mn2PtO6", "space_group": "P321", "property": "relaxed structure and formation energy", "method": {"name": "r²SCAN+U (U = 1.7 eV on Mn)", "program": "our DFT code", "known_error": "On oxides and halides with a U in our tests, it missed measured formation enthalpies by 0.03 eV per atom and volumes by 1% on average. Its competing phases and elements may have used any of our builds. Put on one zero, their energies agreed within 0.13 meV per atom in nine of ten, but about one magnetic run in fifty ended in another state."}, "notes": ["A learned potential took the relaxation's first steps, and DFT finished it. No distortion of lower symmetry was looked for, except any that an order of spins or orbitals brings, so the crystal may be unstable against one.", "The values with spin–orbit coupling rest on a further run, with no atom moved and the spins started along c. All the others leave it out. In our tests on six compounds, our DFT code and VASP differed by 0.01 eV per atom on average in the coupling's effect on the formation energy.", "The hull is built from a list of measured and predicted phases of these elements, in the same method. Most of those were relaxed by a learned potential and then loosely by DFT, which in a few left the potential's cell as it was.", "The energies of the metals with a U, and of O₂, F₂ and Cl₂, each have a shift that is fitted to measured formation enthalpies.", "A label such as Mn1 counts that element's sites, in the structure's order.", "The formation energy is relative to Mn's fitted energy, fcc Pt and O₂'s fitted energy.", "Our list of phases has no other structure of this formula, so none was compared.", "In our tests on oxides, the gap in r²SCAN with a U missed measured ones by 0.5 eV on average, and was about as often too wide as too narrow.", "r²SCAN+U can choose the wrong magnetic order, or give one to a crystal that really has none."], "structure": {"cell": {"a": 8.405, "c": 4.26}, "sites": [["Mn", "3e", 0.3487, 0, 0], ["Mn", "3f", 0.6822, 0, 0.5], ["Pt", "1a", 0, 0, 0], ["Pt", "2d", "1/3", "2/3", 0.492], ["O", "6g", 0.1064, 0.231, 0.2404], ["O", "6g", 0.1029, 0.5662, 0.2469], ["O", "6g", 0.2198, 0.7836, 0.738]], "relaxed_in": "r²SCAN+U (U = 1.7 eV on Mn)", "before_relaxation": {"source": "a calculated one from the Alexandria database", "space_group": "P321", "cell": {"a": 8.631, "c": 4.444}, "sites": [["Mn", "3e", 0.3536, 0, 0], ["Mn", "3f", 0.6885, 0, 0.5], ["Pt", "1a", 0, 0, 0], ["Pt", "2d", "1/3", "2/3", 0.4916], ["O", "6g", 0.1009, 0.2249, 0.239], ["O", "6g", 0.1082, 0.5732, 0.2527], ["O", "6g", 0.2196, 0.7776, 0.7337]]}}, "values": {"formation_energy_eV_per_atom": -1.396, "energy_above_hull_meV_per_atom": 69, "band_gap_eV": 0.63, "gap_is_direct": false, "least_direct_gap_eV": 0.72, "density_g_per_cm3": 7.66, "volume_Å3_per_atom": 9.65, "magnetic_order": "ferrimagnetic", "kind_of_order_is_decided_in_this_method": true, "net_moment_μB_per_formula_unit": 0.0, "formation_energy_with_spin_orbit_eV_per_atom": -1.406, "band_gap_with_spin_orbit_eV": 0.62, "dimensions_of_bonding": 3, "is_polar": false, "nearest_neighbours_Å": {"Mn–O": 1.9, "Pt–O": 1.97}, "neighbours": {"Mn1 and Mn2": "6 O at 1.90 to 1.94 Å [MnO₆ octahedron, angles 84 to 98°]", "Pt1 and Pt2": "6 O at 1.97 to 1.98 Å [PtO₆ octahedron, angles 81 to 95°]", "O1, O2 and O3": "2 Mn at 1.90 to 1.94 Å and 1 Pt at 1.97 to 1.98 Å"}, "shortest_distances_of_other_pairs_Å": {"Mn–Pt": 2.87, "Mn–Mn": 3.52}, "lowest_mixture_of_other_formulas": [{"formula": "MnO2", "space_group": "P4_2/mnm", "share_of_atoms": 0.667, "formation_energy_eV_per_atom": -1.836, "structure_is_from": "the Materials Project"}, {"formula": "PtO2", "space_group": "Pnnm", "share_of_atoms": 0.333, "formation_energy_eV_per_atom": -0.724, "structure_is_from": "the Materials Project"}], "energy_above_that_mixture_meV_per_atom": 69}, "notes_on_the_results": {"notes": ["Through its 6 O, Mn1 shares an edge with 1 Pt, and corners with 6 Mn (Mn–O–Mn 134°) and 4 Pt. Through its 6 O, Mn2 shares edges with 2 Pt, and corners with 6 Mn (Mn–O–Mn 134°) and 2 Pt. Through its 6 O, each Pt shares edges with 3 Mn, and corners with 6 Mn.", "Its opposed Mn moments are equal, as in an antiferromagnet, and it counts as ferrimagnetic only because no symmetry relates their sites.", "Occupations of the d shells' natural orbitals, out of 1 for each spin, with U = 1.7 eV on Mn: Mn1, majority 0.99 × 3, 0.50, 0.47 and minority 0.30, 0.29, 0.16, 0.14, 0.11; Mn2, majority 0.99 × 3, 0.49, 0.46 and minority 0.31 × 2, 0.16, 0.13 × 2.", "The band gap is indirect, from A to M. Both edges of the gap belong to the spin of the positive moments. The least direct gap within one spin lies at M."]}, "run_times": {"relaxation_and_ground_state": ["The learned potential PET-OMat, first guess at the structure, which DFT may not use (27 atoms): 8 s on 4 vCPUs (AMD EPYC).", "Our DFT code, r²SCAN+U single point, 7 runs (27 atoms): from 20 s (128 k-points, light settings) to 69 s (36 k-points, spin-polarised) on 4 vCPUs (AMD EPYC), summing to 5.8 min.", "Our DFT code, r²SCAN+U single point, 17 runs (spin-polarised): from 15 s (27 atoms, 128 k-points, light settings) to 4.2 min (54 atoms, 180 k-points) on 16 vCPUs (AMD EPYC), summing to 13 min.", "Our DFT code, r²SCAN+U search for the lowest filling of the orbitals (27 atoms, 16 k-points, spin-polarised, light settings): 32 s on 4 vCPUs (AMD EPYC).", "Our DFT code, r²SCAN+U relaxation, 3 runs (spin-polarised): from 34 s (27 atoms, 84 k-points, 6 steps) to 1.7 min (54 atoms, 32 k-points, 5 steps) on 16 vCPUs (AMD EPYC), summing to 3.1 min.", "Our DFT code, r²SCAN+U single point with band energies, 3 runs (27 atoms, spin-polarised): from 16 s (45 k-points, bands at 12 k-points) to 51 s (360 k-points, bands at 90 k-points) on 16 vCPUs (AMD EPYC), summing to 1.8 min.", "Our DFT code, r²SCAN+U+SOC single point with band energies (27 atoms, 45 k-points, bands at 12 k-points): 43 s on 16 vCPUs (AMD EPYC).", "Together these used 5.3 vCPU-hours."]}}